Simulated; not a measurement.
{"step": "NH3* → NH2* + H*", "covered_by": "CH2CHCH2*, 3 in the cell, or 2.7 a nm²", "face": "Mo(321)", "about": "Part of a network of reactions for the thermal atomic layer deposition of Mo on itself. The slab was cut from the crystal at rev-vdW-DF2's lattice (a = 3.149 Å), and is 8.2 Å thick, with its lowest 45% of atoms held. It has narrow (110) terraces, between close-packed steps. In rev-vdW-DF2's tests of this slab with Cl, CO and an adatom, a finer k-mesh than the energies' moved an energy of adsorption by up to 0.02 eV (0.9%), a wider cell (where the site was the same) by 0.010 eV (0.5%), and more held layers by 0.007 eV (0.4%), where the percentages are of those energies' mean size.", "method": "Plane-wave PAW DFT in our DFT code. rev-vdW-DF2 made the structures and vibrations, from starts that learned potentials proposed, and r²SCAN+rVV10, optB88-vdW and RPBE are single points on those structures. optB88-vdW is close kin to rev-vdW-DF2, so their agreement shows little. RPBE has no dispersion, so it binds large fragments too weakly, to the slab and to each other. A star marks what is adsorbed. Energies are electronic, with no zero-point energy unless they say so. PET-MAD ran with D3 dispersion. The slab is Mo66, with its lowest 30 atoms held, in a cell of 1.11 nm² by 25 Å, with a dipole correction. Its k-mesh is 2×2 shifted for structures and 3×3 for energies, which are extrapolated from a Gaussian smearing of 0.2 eV. Each energy had a search for lower electronic states. rev-vdW-DF2's also tested for a magnet, and the other methods have spin only where it found one. In a bond or a structure the slab's atoms are marked (s) and the layer's (l), and z is from the slab's highest atom under the layer alone. Atoms count as bonded within 1.22 times the sum of their covalent radii plus 0.1 Å, and hollows of different stacking aren't told apart. Wavenumbers are with the slab held still, so by the reduced mass the stretch of a bond to one of its atoms is too low, by up to about half where that atom is much the lighter. The layer is held still too, so the stretch of a heavy atom's bond to one of its light atoms can be several times too low. The layer's copies are spectators, and whatever the equation names is added to them. Every structure has that same count, which stay whole on the slab but are arranged anew, and its energy is taken against the layer alone, as its own search arranged it, which needn't be the lowest way. What is added can squeeze the spectators into the rest of a small cell, which can cost more than on a wide face at this coverage. Only a metal atom that is added, bare or in a complex, may bond to spectators, and not if one of its ligands is their like. Any other bond to one counts as another species, and so as another step. Whether such a layer would form, or last at a process's temperature, isn't tested here. Each reactant and product is at its lowest found, in a cell of its own with the whole layer.", "the_layer_alone_in_rev-vdW-DF2": {"copies_by_their_bonds": {"C to 1 Mo; C to 2 Mo; C to 3 Mo; H to 1 Mo (×2)": 3}}, "search": "The learned potential PET-MAD began 18 scans and 40 guesses with the bonds half made, tried tops in 64 further arrangements of the spectators, and refined the lowest. DFT tried 3 of its lowest paths, and a lower one may exist. Moves between sites, of the spectators too, are taken to be faster than the step.", "known_errors": ["Against 15 barriers of small molecules on Ru, Rh, Ir and NiAl, derived from measurements (three are those of functionals that match molecular beams, one of them RPBE), the mean absolute error was 0.41 eV (46% of the mean size) in rev-vdW-DF2, 0.50 (55%) in r²SCAN+rVV10, 0.35 (39%) in optB88-vdW and 0.16 (18%) in RPBE. On average rev-vdW-DF2 put the 7 from the gas 0.56 eV (77%) too low, the 5 splittings on the surface 0.29 eV (31%) too low and the 3 recombinations 0.28 eV (22%) too high. In rev-vdW-DF2, 29 differences between them of over 0.2 eV (0.87 on average) were 58% off, and 86% had the right sign. So rev-vdW-DF2 missed our pass mark (0.2 eV and 25%, with differences under 50% off and 85% right in sign). RPBE met it. Trends between faces are barely tested. No measured case had a halogen, a precursor or a large ligand, or was on Mo or a silicide.", "That check is of clean faces. Among spectators only two values were checked, water's binding among O on Ru and CO's barrier to burning among O on Rh (with 0.44 of a layer, against the measured 0.5), and the mean absolute error was 0.18 eV (20% of the mean size) in rev-vdW-DF2, 0.33 (37%) in r²SCAN+rVV10, 0.18 (21%) in optB88-vdW and 0.27 (30%) in RPBE. These are too few for a pass.", "A lower arrangement may exist. A fragment that is no step's reactant has seldom had such a start.", "Of 161 random states and tops on covered faces, a search twice as long from another seed found one lower by over 0.1 eV for 29 (18%), by 1.12 eV at most, and only a higher one for 25. It found one for 1 of the 2 that had none.", "In 14 random cases with no spin in the narrower cells, VASP's r²SCAN+rVV10 gave the saddles' heights over their two ends within 0.008 eV of this program's on average (1.0% of their mean size), and 0.04 eV at worst."], "outcome": "The top is a saddle that was converged on DFT's forces, with a negative curvature along its mode. DFT relaxations from its two sides gave the structures before and after it. Those could stop at 0.05 eV/Å, so either may be a shelf and no true minimum.", "top_above_the_reactants_eV": {"covered": {"rev-vdW-DF2": 0.59, "r²SCAN+rVV10": 0.56, "optB88-vdW": 0.76, "RPBE": 0.83, "range": "0.27 eV, 39% of their mean size (0.20 eV without RPBE)"}, "clean": {"rev-vdW-DF2": 0.65, "r²SCAN+rVV10": 0.62, "optB88-vdW": 0.68, "RPBE": 0.74}}, "top_above_the_free_molecule_eV": {"covered": {"rev-vdW-DF2": -0.25, "r²SCAN+rVV10": -0.32, "optB88-vdW": -0.18, "RPBE": 0.51, "range": "0.83 eV, 263% of their mean size (0.14 eV without RPBE)", "signs": "differ, but only by RPBE's"}, "clean": {"rev-vdW-DF2": -0.54, "r²SCAN+rVV10": -0.67, "optB88-vdW": -0.51, "RPBE": -0.02}}, "top_above_the_products_eV": {"covered": {"rev-vdW-DF2": 1.87, "r²SCAN+rVV10": 1.96, "optB88-vdW": 1.87, "RPBE": 1.68, "range": "0.28 eV, 15% of their mean size (0.09 eV without RPBE)"}, "clean": {"rev-vdW-DF2": 1.95, "r²SCAN+rVV10": 2.09, "optB88-vdW": 1.99, "RPBE": 1.98}}, "reaction_energy_eV": {"covered": {"rev-vdW-DF2": -1.28, "r²SCAN+rVV10": -1.4, "optB88-vdW": -1.12, "RPBE": -0.85, "range": "0.55 eV, 47% of their mean size (0.28 eV without RPBE)", "signs": "agree"}, "clean": {"rev-vdW-DF2": -1.3, "r²SCAN+rVV10": -1.47, "optB88-vdW": -1.31, "RPBE": -1.24}}, "rise_of_the_top_from_the_clean_face_eV": {"rev-vdW-DF2": 0.29, "r²SCAN+rVV10": 0.35, "optB88-vdW": 0.33, "RPBE": 0.53, "range": "0.24 eV, 64% of their mean size (0.06 eV without RPBE)", "signs": "agree"}, "rates": {"about": "By transition-state theory, at kT/h over the highest in free energy of the top and the two sides, with no tunnelling, diffusion or count of equivalent paths. Where two fragments meet, a constant is per site, and is to be multiplied by both coverages. The adsorbate's atoms vibrate harmonically on a rigid slab, with imaginary modes and those under 50 cm⁻¹ raised to that, which understates the entropy of what is loosely bound. They leave out the layer's own vibrations and the entropy of its arrangements.", "°C": [200, 300, 400], "forward": {"rev-vdW-DF2_zero_point_change_to_the_top_eV": -0.17, "rev-vdW-DF2_prefactor_over_the_top_at_300_°C_per_s": "8.1e+11", "log10_rate_constant_per_s": {"rev-vdW-DF2": [7.5, 8.2, 8.8], "r²SCAN+rVV10": [7.8, 8.5, 9.0], "optB88-vdW": [5.7, 6.8, 7.6], "RPBE": [4.9, 6.1, 7.0], "range": [2.9, 2.4, 2.0], "range_without_RPBE": [2.1, 1.7, 1.4]}}, "backward": {"rev-vdW-DF2_zero_point_change_to_the_top_eV": -0.03, "rev-vdW-DF2_prefactor_over_the_top_at_300_°C_per_s": "9.8e+12", "log10_rate_constant_per_s": {"rev-vdW-DF2": [-6.6, -3.2, -0.7], "r²SCAN+rVV10": [-7.6, -4.0, -1.4], "optB88-vdW": [-6.6, -3.2, -0.7], "RPBE": [-4.6, -1.5, 0.7], "range": [3.0, 2.5, 2.1], "range_without_RPBE": [1.0, 0.8, 0.7]}}, "from_the_gas": {"about": "Of an ideal gas that is trapped at every collision, and then either leaves or takes this step, on 15 sites a nm². It assumes a free way to where the path begins, which may be a ready hole in the layer, so the real chance may be orders of magnitude lower.", "collisions_per_site_and_s_at_10_Pa": [20000.0, 18000.0, 16000.0], "log10_chance_per_collision_if_the_way_in_is_free": {"rev-vdW-DF2": [-0.2, -0.5, -0.8], "r²SCAN+rVV10": [0.0, -0.2, -0.4], "optB88-vdW": [-0.6, -1.0, -1.2], "RPBE": [-7.9, -7.0, -6.4], "range": [7.9, 6.8, 6.0], "range_without_RPBE": [0.6, 0.8, 0.8]}}}, "in_rev-vdW-DF2": {"apart": {"NH3*": "N to 1 Mo", "H*": "H to 3 Mo", "NH2*": "N to 2 Mo"}, "along_the_path": {"before": {"eV_against_the_top_on_the_structures_mesh": -0.48, "parting_N1–H3_Å": 1.03, "bonded": "N to 1 Mo"}, "top": {"eV_against_the_top_on_the_structures_mesh": 0.0, "parting_N1–H3_Å": 1.34, "bonded": "N to 2 Mo; H to 1 Mo"}, "after": {"eV_against_the_top_on_the_structures_mesh": -1.54, "parting_N1–H3_Å": 2.61, "bonded": "N to 2 Mo; H to 3 Mo"}}, "at_the_top": {"bonds_to_the_slab_Å": {"N1–Mo(s)": [2.26, 2.32], "H3–Mo(s)": [1.94]}, "own_bonds_Å": {"N1–H2": 1.03, "N1–H3": 1.34, "N1–H4": 1.03}, "bader_charge_e": -0.3, "bader_charges_e": {"N1": -1.12, "H2": 0.38, "H3": 0.09, "H4": 0.34}, "work_function_eV": {"the_layer_alone": 3.6, "with_it": 3.4}, "wavenumbers_cm-1": "1296i 206 221 419 470 560 782 1078 1339 1509 3224 3312", "to_the_nearest_spectators_Å": ["H2–H(l) 2.06", "N1–C(l) 3.04", "N1–C(l) 3.11"], "structure_Å": "N1 0.00 0.00 1.30; H2 0.13 1.01 1.18; H3 1.09 -0.22 0.56; H4 0.06 -0.22 2.31; Mo(s) -1.99 -0.09 0.11; Mo(s) 0.15 -1.82 -0.03; H(l) 1.33 2.69 1.23; C(l) -2.89 -0.57 2.03; C(l) 0.93 -2.91 1.92"}}, "doubts": ["The barrier to getting through the layer from the gas has no estimate here, and may be what limits this step."], "run_times": ["a search for a fragment's layers with the learned potential PET-MAD (162 atoms): 6,556 s on 16 vCPUs (AMD EPYC).", "anneals by molecular dynamics, and relaxations with a learned potential, and not DFT (90 atoms): 117 s on one shared H100.", "relaxations with a learned potential, and not DFT (90 atoms): 1 s on one shared H100.", "rev-vdW-DF2 relaxation of a slab in our DFT code, 5 runs (90 atoms): 112 to 466 s each on 16 vCPUs (Intel Xeon).", "rev-vdW-DF2 single point on a slab in our DFT code, with a search for lower electronic states, 4 runs (90 to 94 atoms): 73 to 1,229 s each on 16 vCPUs (AMD EPYC, Intel Xeon).", "a search for a fragment's poses with the learned potential PET-MAD (70 atoms): 137 s on 16 vCPUs (AMD EPYC).", "a search for a step's saddles with the learned potential PET-MAD, 2 runs (70 to 94 atoms): 993 to 1,187 s each on 16 vCPUs (AMD EPYC).", "a search for a fragment's poses among spectators with the learned potential PET-MAD (94 atoms): 391 s on 16 vCPUs (Intel Xeon).", "rev-vdW-DF2 search for a saddle and its ends in our DFT code, with the learned potential PET-MAD choosing the steps (94 atoms): 1,323 s on 16 vCPUs (AMD EPYC).", "r²SCAN+rVV10 single point on a slab in our DFT code, with a search for lower electronic states, 2 runs (90 to 94 atoms): 221 to 456 s each on 16 vCPUs (Intel Xeon).", "optB88-vdW single point on a slab in our DFT code, with a search for lower electronic states, 2 runs (90 to 94 atoms): 55 to 116 s each on 16 vCPUs (AMD EPYC).", "RPBE single point on a slab in our DFT code, with a search for lower electronic states, 2 runs (90 to 94 atoms): 47 to 86 s each on 16 vCPUs (AMD EPYC, Intel Xeon).", "rev-vdW-DF2 force constants of an adsorbate by finite differences in our DFT code (94 atoms): 1,046 s on 16 vCPUs (Intel Xeon)."]}